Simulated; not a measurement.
{"formula": "MgNiRhGa", "space_group": "F-43m", "property": "plasma frequency and Fermi velocity", "method": {"name": "r²SCAN", "program": "The DFT code and BoltzTraP2 26.3.1", "known_error": "In our tests on 28 metals, its plasma frequencies missed the measured ones by 13% in the median and were mostly too high, most of all in the magnets Fe and FeSn, at 1.7 and 2.6 times the measured."}, "notes": ["BoltzTraP2 interpolated the bands from 145 irreducible k-points. The sums over the Fermi surface are at 300 K, without spin–orbit coupling. The plasma frequency is Drude's, unscreened. All electrons are taken to have one mean free path λ, which isn't calculated. Correlations that make electrons heavier are left out."], "structure": {"cell": {"a": 5.964}, "sites": [["Mg", "4a", 0, 0, 0], ["Ni", "4c", 0.25, 0.25, 0.25], ["Rh", "4d", 0.75, 0.75, 0.75], ["Ga", "4b", 0.5, 0.5, 0.5]], "relaxed_in": "r²SCAN", "starting_structure": "a calculated one from the Open Quantum Materials Database"}, "values": {"plasma_frequency_eV": 5.32, "rms_fermi_velocity_1e5_m_per_s": 5.57, "resistivity_times_mean_free_path_1e-16_ohm_m2": 12.1}, "ground_state": {"method": "r²SCAN", "program": "dft", "energy_above_hull_meV_per_atom": 43, "magnetic_order": "none"}, "notes_on_the_results": {"notes": ["On their own k-mesh, these sums have 0.46 states per eV and atom at the Fermi level."]}, "run_times": {"this_property": ["r²SCAN single point with band energies, 3 runs (4 atoms, 1,024 k-points): from 6 s (bands at 56 k-points) to 15 s (bands at 320 k-points) on 4 vCPUs (AMD EPYC), summing to 31 s.", "BoltzTraP2, band interpolation and Boltzmann transport, 2 runs (4 atoms, 3 bands): 9 s (56 irreducible k-points) and 9 s (145 irreducible k-points) on 4 vCPUs (AMD EPYC).", "Together these used 3.3 vCPU-minutes."]}}